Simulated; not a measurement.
{"series": "Core levels of the products of the adsorption of SiMe3Cl on F-ended (0001) faces of semiconductors", "what_changes": "the compound", "about": "These values are gathered from the members' own records, and the series may have further members that aren't given here. A pair of members is compared in the methods that have both. The methods disagree on it if two put it in opposite orders, each by more than any stated margin, and it's otherwise too close to tell if one is within that margin. Signs are counted likewise. A percentage is null where the mean size is within the margin. Agreement between methods doesn't show that they're right.", "quantities": [{"quantity": "Si 2p3/2 binding energy from the clean face's vacuum level, in eV", "methods_and_checks": ["Plane-wave PAW DFT in VASP 6.6.1, as the difference of total energies with and without a core hole, corrected on a surface for the hole's periodic images. Each functional takes the same structure, which r²SCAN+rVV10 in our DFT code relaxed, mostly from a learned potential's proposal. Each element's binding energies are tied to one measured line, so the functionals' agreement on their size shows little, and it's their changes between members that test them. The runs have a frozen core, and on our test molecules r²SCAN's 2p shifts of Al, Si, P and S were on average 6 to 7% larger than all-electron PySCF's, by up to 0.6 eV, and some metals' were off by as large a share or more. A small shift whose initial- and final-state parts nearly cancel can be off by a larger one. A member with unlike atoms of an element gives the sort that its note names. Unless the quantity names an element, that atom can be of another element from one member to the next, as the one that binds comes first. Outside metals each face has its own zero, its vacuum level, so a change of binding energy between faces includes that of their potentials, and spectra wouldn't show it as it stands. Members can differ in their site and coverage, and their own records have the known errors."], "members": [{"member": "AlN(0001), with three F for every four top Al atoms", "note": "2p3/2 of Si in C3H9Si, bonded to 3 C, and to F of the surface; its own record has a doubt; its sort is unchecked against measurements", "r²SCAN": 107.15, "HSE06": 107.21, "PBEsol": 107.12}, {"member": "fluorinated wurtzite ZnO(0001), with 5.6 bridging F per nm²", "note": "2p3/2 of Si in C3H9Si, bonded to 3 C, and to F of the surface; its own record has a doubt; its sort is unchecked against measurements", "r²SCAN": 107.08, "HSE06": 107.16, "PBEsol": 106.95}], "agreement": {"margin": 0.1, "all methods": {"on_each_member's_sign": {"agree": 2, "disagree": 0}, "on_each_pair's_order": {"agree": 0, "disagree": 0, "too_close_to_tell": 1}}, "HSE06 against r²SCAN": {"on_each_member's_sign": {"agree": 2, "disagree": 0}, "on_each_pair's_order": {"agree": 0, "disagree": 0, "too_close_to_tell": 1}, "mean_difference": 0.07, "mean_absolute_difference_as_percent_of_the_mean_size": 0.1, "mean_absolute_difference_in_changes_between_members_as_percent_of_their_mean_size": null}, "PBEsol against r²SCAN": {"on_each_member's_sign": {"agree": 2, "disagree": 0}, "on_each_pair's_order": {"agree": 0, "disagree": 0, "too_close_to_tell": 1}, "mean_difference": -0.08, "mean_absolute_difference_as_percent_of_the_mean_size": 0.1, "mean_absolute_difference_in_changes_between_members_as_percent_of_their_mean_size": null}}}, {"quantity": "shift from free SiMe3Cl's Si bonded to 3 C and Cl, in eV", "methods_and_checks": ["Plane-wave PAW DFT in VASP 6.6.1, as the difference of total energies with and without a core hole, corrected on a surface for the hole's periodic images. Each functional takes the same structure, which r²SCAN+rVV10 in our DFT code relaxed, mostly from a learned potential's proposal. Each element's binding energies are tied to one measured line, so the functionals' agreement on their size shows little, and it's their changes between members that test them. The runs have a frozen core, and on our test molecules r²SCAN's 2p shifts of Al, Si, P and S were on average 6 to 7% larger than all-electron PySCF's, by up to 0.6 eV, and some metals' were off by as large a share or more. A small shift whose initial- and final-state parts nearly cancel can be off by a larger one. A member with unlike atoms of an element gives the sort that its note names. Unless the quantity names an element, that atom can be of another element from one member to the next, as the one that binds comes first. Outside metals each face has its own zero, its vacuum level, so a change of binding energy between faces includes that of their potentials, and spectra wouldn't show it as it stands. Members can differ in their site and coverage, and their own records have the known errors."], "members": [{"member": "AlN(0001), with three F for every four top Al atoms", "note": "2p3/2 of Si in C3H9Si, bonded to 3 C, and to F of the surface; counted from free SiMe3Cl's Si bonded to 3 C and Cl; its own record has a doubt; its sort is unchecked against measurements", "r²SCAN": 0.23, "HSE06": 0.26, "PBEsol": 0.23}, {"member": "fluorinated wurtzite ZnO(0001), with 5.6 bridging F per nm²", "note": "2p3/2 of Si in C3H9Si, bonded to 3 C, and to F of the surface; counted from free SiMe3Cl's Si bonded to 3 C and Cl; its own record has a doubt; its sort is unchecked against measurements", "r²SCAN": 0.17, "HSE06": 0.21, "PBEsol": 0.06}], "agreement": {"margin": 0.1, "all methods": {"on_each_member's_sign": {"agree": 1, "disagree": 0, "too_close_to_tell": 1}, "on_each_pair's_order": {"agree": 0, "disagree": 0, "too_close_to_tell": 1}}, "HSE06 against r²SCAN": {"on_each_member's_sign": {"agree": 2, "disagree": 0}, "on_each_pair's_order": {"agree": 0, "disagree": 0, "too_close_to_tell": 1}, "mean_difference": 0.035, "mean_absolute_difference_as_percent_of_the_mean_size": 17.5, "mean_absolute_difference_in_changes_between_members_as_percent_of_their_mean_size": null}, "PBEsol against r²SCAN": {"on_each_member's_sign": {"agree": 1, "disagree": 0, "too_close_to_tell": 1}, "on_each_pair's_order": {"agree": 0, "disagree": 0, "too_close_to_tell": 1}, "mean_difference": -0.055, "mean_absolute_difference_as_percent_of_the_mean_size": 27.5, "mean_absolute_difference_in_changes_between_members_as_percent_of_their_mean_size": null}}}, {"quantity": "Cl 2p3/2 binding energy from the clean face's vacuum level, in eV", "methods_and_checks": ["Plane-wave PAW DFT in VASP 6.6.1, as the difference of total energies with and without a core hole, corrected on a surface for the hole's periodic images. Each functional takes the same structure, which r²SCAN+rVV10 in our DFT code relaxed, mostly from a learned potential's proposal. Each element's binding energies are tied to one measured line, so the functionals' agreement on their size shows little, and it's their changes between members that test them. The runs have a frozen core, and on our test molecules r²SCAN's 2p shifts of Al, Si, P and S were on average 6 to 7% larger than all-electron PySCF's, by up to 0.6 eV, and some metals' were off by as large a share or more. A small shift whose initial- and final-state parts nearly cancel can be off by a larger one. A member with unlike atoms of an element gives the sort that its note names. Unless the quantity names an element, that atom can be of another element from one member to the next, as the one that binds comes first. Outside metals each face has its own zero, its vacuum level, so a change of binding energy between faces includes that of their potentials, and spectra wouldn't show it as it stands. Members can differ in their site and coverage, and their own records have the known errors."], "members": [{"member": "AlN(0001), with three F for every four top Al atoms", "note": "2p3/2 of Cl, bonded to Al of the surface; its own record has a doubt; its sort is unchecked against measurements", "r²SCAN": 204.7, "HSE06": 204.71, "PBEsol": 204.72}, {"member": "fluorinated wurtzite ZnO(0001), with 5.6 bridging F per nm²", "note": "2p3/2 of Cl, bonded to 3 Zn of the surface; its own record has a doubt; its sort is unchecked against measurements", "r²SCAN": 204.3, "HSE06": 204.31, "PBEsol": 204.33}], "agreement": {"margin": 0.1, "all methods": {"on_each_member's_sign": {"agree": 2, "disagree": 0}, "on_each_pair's_order": {"agree": 1, "disagree": 0}}, "HSE06 against r²SCAN": {"on_each_member's_sign": {"agree": 2, "disagree": 0}, "on_each_pair's_order": {"agree": 1, "disagree": 0}, "mean_difference": 0.01, "mean_absolute_difference_as_percent_of_the_mean_size": 0.0, "mean_absolute_difference_in_changes_between_members_as_percent_of_their_mean_size": 0.0}, "PBEsol against r²SCAN": {"on_each_member's_sign": {"agree": 2, "disagree": 0}, "on_each_pair's_order": {"agree": 1, "disagree": 0}, "mean_difference": 0.025, "mean_absolute_difference_as_percent_of_the_mean_size": 0.0, "mean_absolute_difference_in_changes_between_members_as_percent_of_their_mean_size": 2.5}}}, {"quantity": "shift from free SiMe3Cl's Cl bonded to Si, in eV", "methods_and_checks": ["Plane-wave PAW DFT in VASP 6.6.1, as the difference of total energies with and without a core hole, corrected on a surface for the hole's periodic images. Each functional takes the same structure, which r²SCAN+rVV10 in our DFT code relaxed, mostly from a learned potential's proposal. Each element's binding energies are tied to one measured line, so the functionals' agreement on their size shows little, and it's their changes between members that test them. The runs have a frozen core, and on our test molecules r²SCAN's 2p shifts of Al, Si, P and S were on average 6 to 7% larger than all-electron PySCF's, by up to 0.6 eV, and some metals' were off by as large a share or more. A small shift whose initial- and final-state parts nearly cancel can be off by a larger one. A member with unlike atoms of an element gives the sort that its note names. Unless the quantity names an element, that atom can be of another element from one member to the next, as the one that binds comes first. Outside metals each face has its own zero, its vacuum level, so a change of binding energy between faces includes that of their potentials, and spectra wouldn't show it as it stands. Members can differ in their site and coverage, and their own records have the known errors."], "members": [{"member": "AlN(0001), with three F for every four top Al atoms", "note": "2p3/2 of Cl, bonded to Al of the surface; counted from free SiMe3Cl's Cl bonded to Si; its own record has a doubt; its sort is unchecked against measurements", "r²SCAN": -0.62, "HSE06": -0.59, "PBEsol": -0.6}, {"member": "fluorinated wurtzite ZnO(0001), with 5.6 bridging F per nm²", "note": "2p3/2 of Cl, bonded to 3 Zn of the surface; counted from free SiMe3Cl's Cl bonded to Si; its own record has a doubt; its sort is unchecked against measurements", "r²SCAN": -1.02, "HSE06": -0.99, "PBEsol": -1.0}], "agreement": {"margin": 0.1, "all methods": {"on_each_member's_sign": {"agree": 2, "disagree": 0}, "on_each_pair's_order": {"agree": 1, "disagree": 0}}, "HSE06 against r²SCAN": {"on_each_member's_sign": {"agree": 2, "disagree": 0}, "on_each_pair's_order": {"agree": 1, "disagree": 0}, "mean_difference": 0.03, "mean_absolute_difference_as_percent_of_the_mean_size": 3.7, "mean_absolute_difference_in_changes_between_members_as_percent_of_their_mean_size": 0.0}, "PBEsol against r²SCAN": {"on_each_member's_sign": {"agree": 2, "disagree": 0}, "on_each_pair's_order": {"agree": 1, "disagree": 0}, "mean_difference": 0.02, "mean_absolute_difference_as_percent_of_the_mean_size": 2.4, "mean_absolute_difference_in_changes_between_members_as_percent_of_their_mean_size": 0.0}}}, {"quantity": "C 1s binding energy from the clean face's vacuum level, in eV", "methods_and_checks": ["Plane-wave PAW DFT in VASP 6.6.1, as the difference of total energies with and without a core hole, corrected on a surface for the hole's periodic images. Each functional takes the same structure, which r²SCAN+rVV10 in our DFT code relaxed, mostly from a learned potential's proposal. Each element's binding energies are tied to one measured line, so the functionals' agreement on their size shows little, and it's their changes between members that test them. The runs have a frozen core, and on our test molecules r²SCAN's 2p shifts of Al, Si, P and S were on average 6 to 7% larger than all-electron PySCF's, by up to 0.6 eV, and some metals' were off by as large a share or more. A small shift whose initial- and final-state parts nearly cancel can be off by a larger one. A member with unlike atoms of an element gives the sort that its note names. Unless the quantity names an element, that atom can be of another element from one member to the next, as the one that binds comes first. Outside metals each face has its own zero, its vacuum level, so a change of binding energy between faces includes that of their potentials, and spectra wouldn't show it as it stands. Members can differ in their site and coverage, and their own records have the known errors."], "members": [{"member": "AlN(0001), with three F for every four top Al atoms", "note": "1s of C in C3H9Si, bonded to 3 H and Si; its own record has a doubt; its sort is unchecked against measurements", "r²SCAN": 289.32, "HSE06": 289.36, "PBEsol": 289.42}, {"member": "fluorinated wurtzite ZnO(0001), with 5.6 bridging F per nm²", "note": "1s of C in C3H9Si, bonded to 3 H and Si; its own record has a doubt; its sort is unchecked against measurements", "r²SCAN": 289.89, "HSE06": 289.96, "PBEsol": 289.87}], "agreement": {"margin": 0.1, "all methods": {"on_each_member's_sign": {"agree": 2, "disagree": 0}, "on_each_pair's_order": {"agree": 1, "disagree": 0}}, "HSE06 against r²SCAN": {"on_each_member's_sign": {"agree": 2, "disagree": 0}, "on_each_pair's_order": {"agree": 1, "disagree": 0}, "mean_difference": 0.055, "mean_absolute_difference_as_percent_of_the_mean_size": 0.0, "mean_absolute_difference_in_changes_between_members_as_percent_of_their_mean_size": 5.3}, "PBEsol against r²SCAN": {"on_each_member's_sign": {"agree": 2, "disagree": 0}, "on_each_pair's_order": {"agree": 1, "disagree": 0}, "mean_difference": 0.04, "mean_absolute_difference_as_percent_of_the_mean_size": 0.0, "mean_absolute_difference_in_changes_between_members_as_percent_of_their_mean_size": 21.1}}}, {"quantity": "shift from free SiMe3Cl's C bonded to 3 H and Si, in eV", "methods_and_checks": ["Plane-wave PAW DFT in VASP 6.6.1, as the difference of total energies with and without a core hole, corrected on a surface for the hole's periodic images. Each functional takes the same structure, which r²SCAN+rVV10 in our DFT code relaxed, mostly from a learned potential's proposal. Each element's binding energies are tied to one measured line, so the functionals' agreement on their size shows little, and it's their changes between members that test them. The runs have a frozen core, and on our test molecules r²SCAN's 2p shifts of Al, Si, P and S were on average 6 to 7% larger than all-electron PySCF's, by up to 0.6 eV, and some metals' were off by as large a share or more. A small shift whose initial- and final-state parts nearly cancel can be off by a larger one. A member with unlike atoms of an element gives the sort that its note names. Unless the quantity names an element, that atom can be of another element from one member to the next, as the one that binds comes first. Outside metals each face has its own zero, its vacuum level, so a change of binding energy between faces includes that of their potentials, and spectra wouldn't show it as it stands. Members can differ in their site and coverage, and their own records have the known errors."], "members": [{"member": "AlN(0001), with three F for every four top Al atoms", "note": "1s of C in C3H9Si, bonded to 3 H and Si; counted from free SiMe3Cl's C bonded to 3 H and Si; its own record has a doubt; its sort is unchecked against measurements", "r²SCAN": -0.82, "HSE06": -0.81, "PBEsol": -0.78}, {"member": "fluorinated wurtzite ZnO(0001), with 5.6 bridging F per nm²", "note": "1s of C in C3H9Si, bonded to 3 H and Si; counted from free SiMe3Cl's C bonded to 3 H and Si; its own record has a doubt; its sort is unchecked against measurements", "r²SCAN": -0.26, "HSE06": -0.2, "PBEsol": -0.32}], "agreement": {"margin": 0.1, "all methods": {"on_each_member's_sign": {"agree": 2, "disagree": 0}, "on_each_pair's_order": {"agree": 1, "disagree": 0}}, "HSE06 against r²SCAN": {"on_each_member's_sign": {"agree": 2, "disagree": 0}, "on_each_pair's_order": {"agree": 1, "disagree": 0}, "mean_difference": 0.035, "mean_absolute_difference_as_percent_of_the_mean_size": 6.5, "mean_absolute_difference_in_changes_between_members_as_percent_of_their_mean_size": 8.9}, "PBEsol against r²SCAN": {"on_each_member's_sign": {"agree": 2, "disagree": 0}, "on_each_pair's_order": {"agree": 1, "disagree": 0}, "mean_difference": -0.01, "mean_absolute_difference_as_percent_of_the_mean_size": 9.3, "mean_absolute_difference_in_changes_between_members_as_percent_of_their_mean_size": 17.9}}}, {"quantity": "shift from the substrate's own line, of a surface atom that the species has changed, in eV", "methods_and_checks": ["Plane-wave PAW DFT in VASP 6.6.1, as the difference of total energies with and without a core hole, corrected on a surface for the hole's periodic images. Each functional takes the same structure, which r²SCAN+rVV10 in our DFT code relaxed, mostly from a learned potential's proposal. Each element's binding energies are tied to one measured line, so the functionals' agreement on their size shows little, and it's their changes between members that test them. The runs have a frozen core, and on our test molecules r²SCAN's 2p shifts of Al, Si, P and S were on average 6 to 7% larger than all-electron PySCF's, by up to 0.6 eV, and some metals' were off by as large a share or more. A small shift whose initial- and final-state parts nearly cancel can be off by a larger one. A member with unlike atoms of an element gives the sort that its note names. Unless the quantity names an element, that atom can be of another element from one member to the next, as the one that binds comes first. Outside metals each face has its own zero, its vacuum level, so a change of binding energy between faces includes that of their potentials, and spectra wouldn't show it as it stands. Members can differ in their site and coverage, and their own records have the known errors."], "members": [{"member": "AlN(0001), with three F for every four top Al atoms", "note": "2p3/2 of surface Al bonded to 3 N, and to Cl of the species; its own record has a doubt; its sort is unchecked against measurements. Its polar slab has a field that, by a PBEsol test of one ending, lowers the top's lines against the substrate's own by roughly 0.55 eV, which can be most of a shift.", "r²SCAN": -0.09, "HSE06": -0.1, "PBEsol": -0.11}, {"member": "fluorinated wurtzite ZnO(0001), with 5.6 bridging F per nm²", "note": "2p3/2 of surface Zn bonded to 3 O, and to Cl of the species; its own record has a doubt; its sort is unchecked against measurements. Its polar slab has a field that, by a PBEsol test of one ending, lowers the top's lines against the substrate's own by roughly 0.2 eV, which can be most of a shift.", "r²SCAN": 0.57, "HSE06": 0.62, "PBEsol": 0.46}], "agreement": {"margin": 0.1, "all methods": {"on_each_member's_sign": {"agree": 1, "disagree": 0, "too_close_to_tell": 1}, "on_each_pair's_order": {"agree": 1, "disagree": 0}}, "HSE06 against r²SCAN": {"on_each_member's_sign": {"agree": 1, "disagree": 0, "too_close_to_tell": 1}, "on_each_pair's_order": {"agree": 1, "disagree": 0}, "mean_difference": 0.02, "mean_absolute_difference_as_percent_of_the_mean_size": 9.1, "mean_absolute_difference_in_changes_between_members_as_percent_of_their_mean_size": 9.1}, "PBEsol against r²SCAN": {"on_each_member's_sign": {"agree": 1, "disagree": 0, "too_close_to_tell": 1}, "on_each_pair's_order": {"agree": 1, "disagree": 0}, "mean_difference": -0.065, "mean_absolute_difference_as_percent_of_the_mean_size": 19.7, "mean_absolute_difference_in_changes_between_members_as_percent_of_their_mean_size": 13.6}}}]}